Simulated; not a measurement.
{"material": "amorphous As₄₀Te₃₉Se₂₁", "family": "infrared chalcogenide glasses", "design": {"base": "As", "second": "Te", "second_percent": 39, "third": "Se", "third_percent": 21, "fourth": null, "fourth_percent": 0}, "nominal_atomic_percent": {"As": 40.0, "Se": 21.0, "Te": 39.0}, "method": "One cell of this glass, which learned potentials quenched from the melt and DFT then relaxed. One cell's values scatter about the glass's. The melts were cooled under a load, which was chosen to bring six trial glasses near their measured densities. So fast a quench leaves more disorder than a real glass has, and the composition may really crystallise or unmix. The cells were relaxed in r²SCAN+rVV10 at one k-point, without spin, first by VASP and then more tightly by our DFT code, which moved this cell's atoms by up to 1.41 Å. The density, the neighbours, the spectrum and HSE06's levels are our DFT code's, of the cells as it left them. The moduli, the formation energy and any dielectric constant are VASP's, of the cells as VASP had left them. A cell counts as relaxed if no force is over 0.15 eV/Å. A learned potential proposes how the ions follow a strain or a field, and directions in which it slides are pinned. That can leave one cell's modulus a fifth too high. The moduli are Voigt's averages, an upper bound. Neighbours are counted within 0.4 Å of the sum of their covalent radii but not across four-membered rings, and their means are over the atoms. The mean bond length averages each kind of bond's median. The formation energy is from the elements' crystals and molecules, whose runs had their own cutoff and k-meshes, with no correction. The electrons' responses are plain r²SCAN's. The spectrum is our DFT code's, of independent electrons on a 2×2×2 mesh, with the empty bands raised by HSE06's shift. Tauc's line is fitted where α is 100,000 to 400,000 per cm. The index is at 1550 nm, from that spectrum alone. The index leaves out the defects' absorption, below the Tauc gap or under 0.25 eV in r²SCAN. From that cut up to the foot of the range of Tauc's fit, or to 0.2 eV above the cut if that is higher, ε₂ is capped by a curve of Tauc's form, (1 − cut/E)², which is scaled to meet the spectrum there, so that ε₂ falls to zero with no step. That shape is a choice. The cut, and the share of ε₂ that the cap keeps, are the whole glass's. A nearly gapless cell's index can be a fifth from the others'. In plain r²SCAN this cell's gap is 0.94 eV at Γ, but 0.80 eV on the spectrum's mesh, so a gap at Γ overstates its band gap.", "check_against_measurements": {"summary": "Against measurements on chalcogenide films and glasses, this method's mean error, and its root-mean-square error in a change, were: density 3% low and 4% (32 cases, and 1 with no value); Young's modulus 14% low and 20% (32 cases); index 7% high and 11% (18 cases); dielectric constant κ 4% high and 24% (8 cases, and 2 with no value); Tauc gap 22% low and 29% (27 cases). Over amorphous materials of all sorts, they were 1% high and 2% for 50 bond lengths, and 1% high and 13% for 53 coordination numbers. Between like materials the Tauc gap did no better than predicting no change. There were too few cases to judge dielectric constant κ. No formation energy or thermal conductivity was compared. The check didn't have the cap on the spectrum, or our DFT code's relaxation, spectra and levels, so the errors with those are untested.", "properties": {"density": {"bar": "met", "least_change_taken_as_resolved": "10%"}, "Young's modulus": {"bar": "missed, with an error in a change of 20%, against a bar of 13% and 44% for predicting no change", "least_change_taken_as_resolved": "22%"}, "refractive index": {"bar": "missed, with an error in a change of 11%, against a bar of 3.5% and 22% for predicting no change", "least_change_taken_as_resolved": "13%"}, "mean bond length": {"bar": "missed, with an error in a change of 2.7% among films, against a bar of 2% and 22% for predicting no change", "least_change_taken_as_resolved": "4%"}, "mean coordination number": {"bar": "missed, with an error in a change of 13% (15% among films), against a bar of 10% and 69% for predicting no change", "least_change_taken_as_resolved": "17%"}}, "failed": {"Tauc gap, between like materials": "an error in a change of 29%, against a bar of 9% and 24% for predicting no change"}}, "atoms_in_the_cell": {"As": 40, "Se": 21, "Te": 39}, "density_g_per_cm3": 4.998, "youngs_modulus_gpa": null, "mean_coordination": 2.42, "mean_bond_length_angstrom": 2.569, "formation_energy_ev_per_atom": 0.066, "refractive_index": null, "tauc_gap_ev": 1.082, "bulk_modulus_gpa": null, "shear_modulus_gpa": null, "electronic_dielectric_constant": 11.439, "hse06_gap_between_levels_at_gamma_ev": 1.321, "failures": [], "structure_from_the_learned_potential": {"cubic_cell_side_angstrom": 14.508, "positions_angstrom": {"As": [[0.013, 0.627, 13.984], [5.763, 6.678, 5.287], [10.98, 9.277, 8.214], [14.492, 9.483, 8.668], [0.986, 2.901, 13.958], [6.869, 12.634, 3.626], [13.527, 8.088, 12.585], [13.517, 2.079, 4.562], [8.52, 2.899, 12.435], [12.83, 4.564, 13.557], [14.488, 11.761, 6.026], [1.093, 3.684, 1.842], [2.873, 10.905, 12.349], [13.802, 6.62, 0.06], [6.661, 8.793, 12.11], [3.67, 5.495, 10.963], [7.467, 9.075, 7.639], [1.716, 2.072, 6.985], [8.454, 7.653, 2.942], [2.686, 7.597, 11.871], [12.49, 9.69, 10.115], [9.698, 0.975, 3.809], [7.367, 11.958, 10.399], [8.6, 10.903, 0.587], [1.917, 8.602, 4.501], [11.236, 1.464, 0.788], [2.956, 0.935, 11.437], [10.741, 7.094, 5.277], [0.651, 0.046, 11.645], [7.79, 3.749, 8.634], [10.68, 7.198, 0.295], [4.852, 0.354, 6.743], [2.551, 5.365, 6.445], [6.944, 1.109, 11.634], [9.316, 13.076, 3.416], [9.602, 13.151, 0.984], [0.753, 11.403, 0.662], [9.021, 2.153, 1.723], [13.122, 9.225, 3.271], [5.05, 6.48, 9.161]], "Se": [[8.98, 8.873, 9.523], [13.949, 4.22, 5.521], [6.483, 11.357, 1.621], [0.79, 8.575, 2.394], [0.989, 1.688, 3.141], [13.447, 9.605, 5.635], [2.798, 0.187, 8.012], [1.33, 11.231, 9.454], [10.665, 5.499, 13.082], [8.567, 13.986, 10.906], [3.733, 14.494, 4.669], [13.022, 6.398, 10.939], [14.313, 0.707, 6.411], [3.564, 10.297, 0.043], [9.336, 4.02, 10.448], [4.406, 4.101, 7.025], [12.592, 6.91, 3.702], [7.842, 6.886, 6.747], [6.715, 11.209, 12.616], [0.539, 11.244, 12.758], [1.136, 3.189, 9.12]], "Te": [[5.051, 9.022, 10.045], [11.701, 13.137, 7.845], [11.167, 9.158, 13.117], [9.164, 1.682, 7.722], [1.902, 13.845, 0.691], [5.74, 12.368, 7.035], [7.67, 0.325, 0.414], [3.063, 6.283, 3.916], [12.648, 11.98, 0.735], [3.488, 2.368, 13.567], [8.939, 12.701, 7.325], [10.799, 1.559, 12.71], [10.024, 4.552, 4.995], [1.824, 6.223, 14.041], [11.746, 3.326, 6.776], [6.854, 4.737, 3.802], [0.919, 12.404, 3.682], [8.063, 7.169, 0.38], [13.825, 1.959, 10.372], [2.442, 11.224, 6.886], [4.069, 13.364, 12.668], [6.14, 8.682, 3.589], [5.665, 4.766, 1.332], [5.911, 5.556, 12.313], [3.651, 3.208, 2.558], [3.26, 7.682, 7.614], [9.99, 9.776, 2.522], [4.971, 12.829, 9.807], [5.804, 2.412, 9.685], [4.755, 7.951, 13.813], [12.297, 3.774, 1.538], [11.995, 12.239, 10.391], [8.927, 10.402, 5.827], [12.785, 13.416, 3.097], [5.575, 0.323, 2.852], [7.647, 1.475, 5.363], [0.729, 7.009, 9.598], [3.477, 10.733, 4.135], [11.753, 6.824, 7.724]]}}, "structure_relaxed_by_dft": {"cubic_cell_side_angstrom": 14.736, "positions_angstrom": {"As": [[0.271, 0.492, 14.154], [5.839, 6.83, 4.981], [10.839, 9.38, 8.178], [14.183, 9.273, 8.979], [0.941, 2.823, 13.804], [6.959, 13.18, 3.764], [13.756, 8.125, 12.779], [13.872, 2.116, 4.417], [8.794, 2.831, 12.749], [13.071, 4.68, 13.763], [0.04, 11.917, 6.434], [1.232, 3.658, 1.448], [2.835, 10.969, 13.043], [14.244, 6.693, 14.732], [6.48, 9.03, 11.687], [3.634, 5.589, 10.722], [7.263, 9.12, 7.41], [1.387, 2.495, 7.449], [8.522, 7.963, 2.792], [2.689, 7.587, 11.921], [12.076, 9.441, 10.329], [9.941, 1.105, 3.965], [7.786, 12.15, 10.506], [8.563, 11.389, 0.674], [2.005, 8.607, 4.636], [11.601, 1.597, 0.957], [3.22, 0.406, 11.632], [10.993, 7.268, 5.16], [0.97, 14.218, 12.007], [8.067, 3.84, 9.016], [10.795, 7.176, 0.545], [4.945, 1.221, 6.927], [2.811, 5.039, 5.944], [7.207, 1.0, 11.98], [9.452, 13.456, 3.579], [9.842, 13.448, 1.161], [1.077, 11.454, 1.521], [9.377, 2.297, 1.826], [13.266, 9.53, 3.538], [4.759, 6.793, 8.858]], "Se": [[8.739, 8.931, 9.309], [14.28, 4.324, 5.334], [6.498, 11.983, 1.715], [0.719, 9.081, 2.432], [1.082, 1.722, 2.898], [13.838, 9.721, 5.869], [2.912, 0.802, 8.25], [0.739, 10.986, 9.999], [10.83, 5.596, 13.494], [8.873, 14.188, 11.242], [3.957, 0.606, 4.806], [12.931, 6.385, 11.259], [0.134, 0.826, 6.219], [3.902, 10.09, 0.195], [9.791, 3.655, 10.697], [4.877, 4.332, 6.747], [13.053, 7.148, 3.85], [7.938, 7.067, 6.332], [6.625, 11.325, 12.538], [0.577, 11.084, 13.834], [0.097, 2.824, 9.501]], "Te": [[4.559, 9.293, 9.861], [11.699, 12.97, 8.079], [11.781, 9.282, 14.028], [9.415, 1.948, 7.774], [2.313, 14.436, 0.866], [5.539, 13.321, 7.1], [7.988, 0.481, 0.577], [3.09, 6.443, 3.56], [13.355, 12.422, 1.51], [3.397, 2.632, 12.923], [8.967, 13.008, 7.446], [11.141, 1.644, 13.119], [10.311, 4.752, 4.808], [2.008, 6.154, 14.138], [12.081, 3.585, 6.579], [7.035, 4.953, 3.482], [1.45, 12.559, 4.363], [8.225, 7.582, 0.213], [14.13, 0.474, 10.179], [2.193, 11.079, 7.831], [3.998, 13.431, 13.603], [6.172, 8.929, 3.356], [5.827, 4.872, 1.035], [5.986, 5.648, 11.899], [3.793, 3.342, 2.243], [2.617, 7.36, 7.35], [10.013, 10.154, 2.508], [5.369, 12.85, 9.788], [6.14, 2.335, 9.989], [4.945, 7.872, 13.557], [12.725, 3.919, 1.559], [11.767, 12.027, 10.662], [8.693, 10.763, 5.882], [13.152, 13.51, 4.029], [5.815, 0.715, 2.97], [7.864, 1.789, 5.426], [0.315, 6.838, 9.81], [3.619, 10.716, 4.813], [11.651, 6.923, 7.69]]}}, "structure_as_vasp_had_left_it": {"cubic_cell_side_angstrom": 14.733, "positions_angstrom": {"As": [[0.13, 0.66, 14.059], [5.784, 6.929, 5.263], [10.987, 9.432, 8.317], [14.405, 9.43, 8.926], [1.051, 2.962, 14.022], [6.963, 12.989, 3.672], [13.586, 8.143, 12.75], [13.802, 1.933, 4.381], [8.771, 2.87, 12.689], [13.031, 4.687, 13.809], [0.038, 11.95, 6.116], [1.208, 3.603, 1.734], [2.727, 10.95, 12.582], [14.0, 6.774, 0.086], [6.636, 9.014, 12.024], [3.653, 5.565, 11.142], [7.462, 9.359, 7.556], [1.663, 2.077, 6.98], [8.547, 7.865, 2.974], [2.664, 7.644, 12.137], [12.37, 9.6, 10.382], [9.894, 1.011, 3.916], [7.77, 12.161, 10.572], [8.642, 11.229, 0.633], [1.891, 8.599, 4.667], [11.563, 1.493, 0.925], [3.042, 0.888, 11.502], [10.868, 7.293, 5.303], [0.724, 0.035, 11.73], [8.01, 3.837, 8.943], [10.749, 7.239, 0.469], [5.021, 0.804, 6.86], [2.789, 5.142, 6.403], [7.118, 1.081, 11.969], [9.451, 13.344, 3.512], [9.837, 13.361, 1.093], [0.849, 11.513, 0.846], [9.329, 2.212, 1.78], [13.278, 9.439, 3.455], [4.969, 6.587, 9.298]], "Se": [[8.899, 9.042, 9.49], [14.295, 4.14, 5.237], [6.537, 11.836, 1.588], [0.766, 8.862, 2.538], [1.02, 1.5, 2.917], [13.731, 9.752, 5.792], [2.904, 0.275, 7.976], [0.926, 11.258, 9.722], [10.765, 5.461, 13.554], [8.775, 14.268, 11.2], [3.964, 0.257, 4.767], [13.045, 6.384, 11.16], [14.542, 0.675, 6.348], [3.686, 10.504, 14.681], [9.753, 3.65, 10.621], [4.823, 4.174, 6.904], [12.816, 7.095, 3.857], [7.83, 7.133, 6.698], [6.671, 11.391, 12.641], [0.42, 11.263, 13.197], [0.995, 3.214, 9.084]], "Te": [[4.907, 9.172, 10.024], [11.947, 13.178, 8.249], [11.273, 9.138, 13.446], [9.288, 1.855, 7.766], [2.115, 14.141, 0.54], [5.828, 13.009, 7.1], [7.956, 0.378, 0.516], [2.996, 6.32, 3.904], [13.058, 12.224, 0.974], [3.559, 2.476, 13.539], [9.264, 13.033, 7.508], [11.092, 1.606, 13.087], [10.241, 4.753, 4.957], [1.823, 6.369, 14.38], [12.13, 3.583, 6.584], [6.998, 5.034, 3.798], [1.228, 12.495, 3.873], [8.137, 7.433, 0.413], [14.053, 1.87, 10.379], [2.272, 11.134, 7.369], [3.79, 13.527, 13.034], [6.242, 8.964, 3.592], [5.771, 4.9, 1.345], [5.928, 5.648, 12.462], [3.795, 3.214, 2.463], [3.058, 7.494, 7.708], [10.054, 10.033, 2.529], [5.346, 12.754, 9.788], [6.025, 2.491, 10.023], [4.891, 8.035, 13.825], [12.722, 3.797, 1.579], [11.953, 12.148, 10.795], [9.089, 10.753, 5.95], [13.123, 13.379, 3.507], [5.759, 0.501, 2.888], [7.796, 1.664, 5.378], [0.518, 6.999, 9.851], [3.543, 10.714, 4.609], [11.746, 6.964, 7.79]]}}, "notes_on_the_results": {"why_null": "Values of refractive_index that aren't known to be sound are left out. Values of youngs_modulus_gpa, bulk_modulus_gpa and shear_modulus_gpa that aren't known to be sound are left out."}, "run_times": ["melt and quench on a learned NEP in LAMMPS, and an anneal on PET-MAD-S 1.6, 6 runs (100 atoms): 1,107 to 1,363 s each on 4 vCPUs (AMD EPYC).", "r²SCAN+rVV10 relaxation in our DFT code, 6 runs (100 atoms): 104 to 523 s each on 8 vCPUs (AMD EPYC, Intel Xeon).", "r²SCAN optical spectrum and HSE06 levels in our DFT code, 6 runs (100 atoms): 280 to 514 s each on 16 vCPUs (Intel Xeon)."]}